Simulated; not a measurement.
{"formula": "CdP4", "space_group": "P2_1/c", "property": "point defect", "of": {"defect": "P vacancy", "site": ["P", "4e", 0.3995, 0.602, 0.1003]}, "method": {"name": "HSE06 supercell at one k-point, with the atoms held where r²SCAN left them after a search in PBEsol, and corrected for its size", "program": "VASP 6.6.1, with our DFT code for the band gap and the permittivities, our DFT code for the step to the valence-band top, and pydefect 0.10.1 for the correction", "known_error": "This sort of defect wasn't checked systematically, but donors' levels deeper than 0.1 eV were 0.3 eV from measured ones on average, and anion vacancies' 0.5 eV. Any check of this hybrid's levels against measurement, here or in the notes, used r²SCAN's step from the supercell's highest filled level to the valence-band top. None was repeated with the hybrid's own step, which is used here. That step is calculated in our DFT code, and is taken to be the same in VASP."}, "caution": "Some of these results are doubtful; see the notes after them.", "values": {"host_band_gap_eV": 1.03, "stable_charges": [1, -1], "further_charges_may_be_stable": true, "transition_levels": [{"charges": "+1/-1", "above_valence_band_eV": 0.08, "below_conduction_band_eV": 0.95}]}, "structure": {"cell": {"a": 5.289, "b": 5.176, "c": 7.66, "beta": 99.41}, "sites": [["Cd", "2a", 0, 0, 0], ["P", "4e", 0.2623, 0.2104, 0.7519], ["P", "4e", 0.3995, 0.602, 0.1003]], "relaxed_in": "r²SCAN", "starting_structure": "a measured one from the Crystallography Open Database"}, "ground_state": {"method": "r²SCAN", "program": "our DFT code", "energy_above_hull_meV_per_atom": 0, "magnetic_order": "none"}, "notes_on_the_results": {"notes": ["Charges from +3 to −1 were calculated, in a supercell of 50 atoms whose images lie 10.0 Å apart. There, at one mean-value k-point, away from Γ, VASP relaxed 17 defect structures with PBEsol, and then, with r²SCAN, the best at each charge that the defect held. A relaxation stops, often at its first step in the second functional, once it is predicted to gain under 4 meV more in the first or 8 meV in the second, and that gain is counted. One that runs out of steps may have up to 50 meV left. The size correction (after Kumagai and Oba) uses a static permittivity of 16 to 26 by axis. Of two sites it is on the one that is lowest at a charge of +1, by 0.26 eV in PBEsol. Its other charges were started only there, and on another site its levels may differ.", "VASP then ran HSE06 on three of the defect's structures and on the perfect cell, with the atoms held. Those are the states that were stable in r²SCAN or might become so, and the hybrid hasn't tested any other charge. The valence-band top is the perfect cell's highest level, moved by HSE06's own step from its k-point to the true top, and the gap of 1.0 eV is HSE06's by our DFT code. The step from the perfect cell's highest filled level to the valence-band top is 0.34 eV, by two HSE06 runs in our DFT code on r²SCAN's structures: the perfect supercell at its one k-point, and the crystal's own cell on a k-mesh. Having only one k-point shifts that level, usually downwards through the exact exchange, and counting the step from it cancels that error.", "As the Fermi level rises through the gap, the defect's charge goes from +1 to −1. (+1/−1) lies 0.08 eV above the valence-band top and 0.95 eV below the conduction-band bottom. It takes more than one electron at once, but there the charge 0 lies 0.01 eV higher, so near that a negative U isn't shown.", "Counting from the valence-band top, the study from r²SCAN's energies, in the same gap, has (+1/−1) at 0.10 eV.", "At a charge of +1, one P atom nearby moves 1.4 Å, to lie between two empty sites, and then has 3 P at 2.20 to 2.43 Å. At a charge of −1, one P atom nearby moves 2.0 Å, into the empty site (so that the vacancy is then on that atom's site), and then has 2 P at 2.19 Å and 1 Cd at 2.62 Å.", "At a charge of −1 the vacancy has moved from the site that is named to a neighbouring one, which may be of another kind. Only the nearest neighbours are listed, so longer bonds may be left out.", "The level (+1/−1) lies so near the valence-band top that the charge +1 may not be stable.", "The remaining notes are on the crystal's structure and ground state.", "At its size, the gap in r²SCAN is typically 20 to 40% too narrow, by our tests, and can be under half the real one."]}, "run_times": {"this_property": ["Our DFT code, r²SCAN single point (10 atoms, 48 k-points): 8 s on 4 vCPUs (AMD EPYC).", "Our DFT code, HSE06 single point with band energies (10 atoms, 72 k-points, bands at 5 k-points): 91 s on 16 vCPUs (AMD EPYC).", "Our DFT code, r²SCAN single point with band energies (10 atoms, 90 k-points, bands at 4 k-points): 10 s on 4 vCPUs (AMD EPYC).", "Our DFT code, r²SCAN DFPT Γ-point phonons, permittivity and Born charges with their ground state (10 atoms, 120 k-points, 486-point k-mesh for the density and further k-points of its own for the field's response): 78 s on 16 vCPUs (AMD EPYC).", "Our DFT code, r²SCAN DFPT Γ-point phonons with their ground state (10 atoms, 420 k-points): 64 s on 16 vCPUs (AMD EPYC).", "pydefect, finite-size charge corrections, 18 runs: 2 to 3 s each on 4 vCPUs, summing to 38 s.", "Our DFT code, HSE06 single point of the perfect supercell for the step to the valence-band top (50 atoms, 1 k-point): 11 s on 16 vCPUs (Intel Xeon).", "Our DFT code, HSE06 single point with band edges for the step to the valence-band top (10 atoms, 100 k-points): 11 s on 16 vCPUs (Intel Xeon).", "Its runs, timed or not, include those on the perfect crystal, and the semilocal search for the defect's structures."]}}